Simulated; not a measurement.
{"formula": "Mg3InAl", "space_group": "Pnma", "property": "optical response and colour of a metal", "method": {"name": "r²SCAN", "program": "dft", "known_error": "In our tests on 21 metals, its reflectance near 633 nm missed the measured one by 4 percentage points in the median, but by 19 to 28 in copper, TiN and AuAl₂, and in an earlier test by 38 in VN."}, "notes": ["The spectrum is that of independent particles, without local fields or spin–orbit coupling. The free electrons' damping isn't calculated, but taken as 0.1 eV. The transitions between bands are smeared by 0.1 eV, and their lifetimes, which would smooth peaks and dips, are left out.", "A reflectance is a flat surface's at normal incidence, and the colour is that of its mirror reflection in daylight. They and ε are means over polarisations. The film is free-standing and has that mean ε, and the sunlight is AM1.5G. The sphere is far smaller than the wavelength, and a value for a range is a mean over photon energy.", "The lowest plasmon is taken as the first energy at which ε₁ rises through zero with an ε₂ under 2, or under 5 if that zero is sharp. The strongest peak of energy loss can lie far higher. Over 8 eV ε₁ often grazes zero, so the plasmon can be many eV wide, and another zero could have counted. Its energy hasn't been tested against measurement."], "structure": {"cell": {"a": 6.229, "b": 4.358, "c": 15.449}, "sites": [["Mg", "4c", 0.1174, 0.25, 0.1445], ["Mg", "4c", 0.1302, 0.25, 0.5477], ["Mg", "4c", 0.1317, 0.25, 0.7549], ["In", "4c", 0.1201, 0.25, 0.3514], ["Al", "4c", 0.1143, 0.25, 0.9522]], "relaxed_in": "r²SCAN", "starting_structure": "a calculated one from the Alexandria database"}, "values": {"unscreened_plasma_energy_of_free_electrons_eV": 6.59, "least_unscreened_plasma_energy_over_polarisations_eV": 5.74, "polarisation_of_plasmon_and_onset": "along b", "lowest_plasmon_eV": 12.1, "interband_onset_eV": null, "reflectance_percent": {"450 nm": 85, "550 nm": 85, "633 nm": 85, "650 nm": 85}, "permittivity_at_633_nm": {"ε1": -37, "ε2": 22}, "interband_ε2": {"0.5 eV": 131, "0.75 eV": 77, "1 eV": 63, "1.25 eV": 56, "1.5 eV": 47, "2 eV": 20, "3 eV": 6.4, "5 eV": 1.2}, "plasmonic_quality_−ε1/ε2_at_633_nm": 1.7, "colour_CIELAB": {"L*": 94, "a*": 0, "b*": 0, "C*": 0}, "sunlight_absorbed_by_an_opaque_piece_percent": 16, "daylight_through_a_10_nm_film_percent": 15, "width_of_hyperbolic_range_eV": 0.0, "absorption_of_a_small_sphere_in_water_um2_per_um3": {"400 to 700 nm": 5.6, "700 to 1350 nm": 1.7}, "mean_interband_ε2_from_800_to_2500_nm": 69}, "ground_state": {"method": "r²SCAN", "program": "dft", "energy_above_hull_meV_per_atom": 35, "magnetic_order": "none"}, "notes_on_the_results": {"notes": ["The free electrons' plasma energy is 6.59 eV (6.5 along a, 7.4 along b and 5.7 along c). The plasmon is given for light polarised along b, where the crystal conducts best. With the transitions between bands, the lowest plasmon lies at 12.10 eV, where that polarisation's ε₁ rises through zero and ε₂, with the free electrons' part, is 0.07.", "For light polarised along b, the ε₂ of the transitions between bands is already over 1 at 0.3 eV, the lowest energy that is looked at, so no onset is given. A clear window, in which it stays under 1 just above the plasmon, is looked for only where the plasmon lies under 5 eV.", "The absorption of a small sphere of it in water has no strong, clear peak between 0.5 and 5 eV, but rises to 100 μm² per μm³ by 5 eV. The sphere's plasmon needs ε₁ near −3.5 and a small ε₂."]}, "run_times": {"this_property": ["r²SCAN single point with independent-particle optics (20 atoms, 140 k-points, 70-point k-mesh for the optics, 216 bands, k·p interpolation between the k-points): 2.0 min on 16 vCPUs (Intel Xeon)."]}}